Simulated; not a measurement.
{"formula": "Ti2PbC", "space_group": "P6_3/mmc", "property": "plasma frequency and Fermi velocity", "method": {"name": "r²SCAN", "program": "The DFT code and BoltzTraP2 26.3.1", "known_error": "In our tests on 28 metals, its plasma frequencies missed the measured ones by 13% in the median and were mostly too high, most of all in the magnets Fe and FeSn, at 1.7 and 2.6 times the measured."}, "notes": ["BoltzTraP2 interpolated the bands from 15974 irreducible k-points. The sums over the Fermi surface are at 300 K, without spin–orbit coupling. The plasma frequency is Drude's, unscreened. All electrons are taken to have one mean free path λ, which isn't calculated. Correlations that make electrons heavier are left out."], "values": {"plasma_frequency_eV": 4.45, "rms_fermi_velocity_1e5_m_per_s": 4.76, "resistivity_times_mean_free_path_1e-16_ohm_m2": 12.8, "lowest_plasma_frequency_eV": 2.45, "highest_plasma_frequency_eV": 5.17, "resistivity_times_mean_free_path_along_best_axis_1e-16_ohm_m2": 9.54, "resistivity_times_mean_free_path_along_worst_axis_1e-16_ohm_m2": 40.3}, "structure": {"cell": {"a": 3.216, "c": 13.919}, "sites": [["Ti", "4f", "1/3", "2/3", 0.5774], ["Pb", "2c", "1/3", "2/3", 0.25], ["C", "2a", 0, 0, 0]], "relaxed_in": "r²SCAN", "starting_structure": "a calculated one from the Materials Project"}, "ground_state": {"method": "r²SCAN", "program": "dft", "energy_above_hull_meV_per_atom": 0, "magnetic_order": "none"}, "notes_on_the_results": {"notes": ["The plasma frequency is 5.17 eV in the ab plane and 2.45 along c, with a root mean square of 4.45. On their own k-mesh, these sums have 0.52 states per eV and atom at the Fermi level.", "The resistivity times λ is 9.54 × 10⁻¹⁶ Ω m² in the ab plane and 40.3 along c, with a harmonic mean of 12.8."]}, "run_times": {"this_property": ["r²SCAN single point with band energies, 2 runs (8 atoms, 432 k-points): 10 s (bands at 72 k-points) and 13 s (bands at 132 k-points) on 4 vCPUs (AMD EPYC).", "r²SCAN single point with band energies, 20 runs (8 atoms, 432 k-points): from 7 s (bands at 320 k-points) to 35 s (bands at 2,030 k-points) on 16 vCPUs (AMD EPYC), summing to 5.4 min.", "BoltzTraP2, band interpolation and Boltzmann transport, 5 runs (8 atoms, 8 bands): from 7 s (132 irreducible k-points) to 37 s (2,030 irreducible k-points) on 4 vCPUs (AMD EPYC), summing to 79 s.", "BoltzTraP2, band interpolation and Boltzmann transport, 2 runs (8 atoms, 8 bands): 3.8 min (5,740 irreducible k-points) and 40 min (15,974 irreducible k-points) on 32 vCPUs.", "Together these used 25 vCPU-hours."]}}